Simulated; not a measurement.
{"formula": "CaCuSn4", "space_group": "Cmcm", "property": "Mössbauer parameters", "of": {"nucleus": "119Sn"}, "method": {"name": "r²SCAN", "program": "dft", "known_error": "In our tests its isomer shifts missed 27 measured ones by 0.12 mm/s on average, and its splittings were typically a quarter off, and too large for tin(II)."}, "notes": ["The parameters are for atoms at rest. Velocities are for the γ ray of 23.87 keV. The splitting has the sign of eQVzz, for the excited level's tabulated quadrupole moment Q of −132 mb (Stone, IAEA, INDC(NDS)-0833, 2021). A site's number counts its element's sites in the structure's order.", "The isomer shift is against CaSnO₃ or SnO₂, from the density at the nucleus by a straight line that is fitted to the measured shifts of 27 sites. How well it ranks similar crystals hasn't been tested.", "Spin–orbit coupling is left out, which can move the gradients at and beside Sn. In our tests it moved some heavy elements' by next to nothing, and Bi's in Bi₂Se₃ by over half.", "Where the asymmetry is near 1, the signs and Vzz's axis say little.", "The remaining notes are on the crystal's structure and ground state.", "r²SCAN puts grey tin, the reference for Sn, about 0.1 eV per atom too far below white tin, the metal (against the real difference in Mehl et al., arXiv:2010.07168). So a metal's formation energy can be about 0.1 eV too high for each Sn atom, as our fit to measured intermetallics also finds, with a wide scatter. That changes its energy above the hull only where elemental Sn is a competing phase."], "values": {"sites": {"Sn1": {"isomer_shift_mm_per_s": 2.37, "quadrupole_splitting_mm_per_s": -1.14, "Vzz_1e21_V_per_m2": 12.2, "asymmetry": 0.91, "Vzz_axis": "at 48° to its shortest bond (to Sn)"}, "Sn2": {"isomer_shift_mm_per_s": 2.4, "quadrupole_splitting_mm_per_s": -1.29, "Vzz_1e21_V_per_m2": 15.5, "asymmetry": 0.21, "Vzz_axis": "along a"}, "Sn3": {"isomer_shift_mm_per_s": 2.39, "quadrupole_splitting_mm_per_s": 0.6, "Vzz_1e21_V_per_m2": 6.27, "asymmetry": 0.99}}, "mean_isomer_shift_mm_per_s": 2.39}, "structure": {"cell": {"a": 4.284, "b": 21.641, "c": 6.486}, "sites": [["Ca", "4c", 0, 0.4014, 0.25], ["Cu", "4c", 0, 0.6944, 0.25], ["Sn", "4a", 0, 0, 0], ["Sn", "4c", 0, 0.5727, 0.25], ["Sn", "8f", 0, 0.1973, 0.5034]], "relaxed_in": "r²SCAN", "starting_structure": "a calculated one from the Alexandria database"}, "ground_state": {"method": "r²SCAN", "program": "dft", "energy_above_hull_meV_per_atom": 86, "magnetic_order": "none"}, "notes_on_the_results": {"notes": ["At Sn3 the asymmetry is so near 1 that the quadrupole splitting and Vzz have no sign.", "By Löwdin's projections, Sn1's valence shell holds 1.51 s and 2.68 p electrons, of which the p orbital along the axis of Vzz holds 0.75 electrons, and the two across it 0.96 each on average; Sn2's valence shell holds 1.56 s and 2.67 p electrons, of which the p orbital along the axis of Vzz holds 0.73 electrons, and the two across it 0.97 each on average; Sn3's valence shell holds 1.59 s and 2.71 p electrons, of which the p orbital along the axis of Vzz holds 0.85 electrons, and the two across it 0.93 each on average. These counts move charge from anions to cations, so they compare only between sites with like neighbours, and to about 0.03 electron. In our tests such counts followed large changes of a gradient, but not always those of about 10%. In a few test crystals an s electron was worth about +3.6 mm/s of shift, and a p electron −0.4."]}, "run_times": {"this_property": ["r²SCAN single point with electric field gradients, 2 runs (12 atoms): 9 s (336 k-points) and 22 s (630 k-points) on 16 vCPUs (AMD EPYC).", "r²SCAN single point (12 atoms, 336 k-points): 21 s on 16 vCPUs (AMD EPYC).", "Together these used 14 vCPU-minutes."]}}